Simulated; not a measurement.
{"material": "amorphous SiO₂/largely crystalline HfO₂ with an oxide layer of 50% Be and 50% P, at 3.6×10¹⁴ cations/cm²", "family": "thinner and thicker dipole layers between amorphous silica and largely crystalline hafnia", "design": {"dopant": "P", "codopant": "Be", "share": 50, "cations": 4}, "added_cations_1e14_per_cm2": {"Be": 1.81, "P": 1.81}, "method": "Learned potentials made this structure. NEP89 quenched the two films, and PET-MAD relaxed them, and then, with every mass set to 25 u, melted the middle of the stack at 5000 K, held it at 3200 K for 4.5 ps, cooled it to 1400 K in 9 ps and then to 100 K, and relaxed it. r²SCAN at 500 eV (PAW, Γ point, dipole correction) then relaxed it for up to 12 steps, towards 0.12 eV/Å. Atoms tagged 0 stayed where the potentials put them, and those tagged 2 moved as one body. The undoped stacks' and crystalline oxides' values were calculated beforehand in the DFT code, with the same PAW files. A threshold shift is the vacuum step of a blank, which is the same stack with a layer of HfO₂, less this stack's. In trials with P alone, at eight cations a cell, no chain of bonds joined the silica to the hafnia in 3 of 16 cells. The shift of such a cell is that of two separate faces with the oxide between them, and not of a bonded gate stack. The blank's layer has as many cations as this one. What HSE06 adds to the blank is taken from a blank with eight. No cell was tested for whether bonds still join the silica to the hafnia.", "check_against_measurements": "At this dose the method failed its check. With La, Al and Y, mean shifts from the blank were 0.165 V off, where predicting no shift gives 0.166, though the three came out in the measured order. From the stack with no layer, which wasn't the check's zero, they were 0.05 V off. The measured values were interpolated or scaled from other doses, and the other elements and quantities are unchecked at this one. No measured shift was compared for Be. No measured shift was compared for P.", "limits": "There is no silicon channel, gate metal or fixed charge, and the layer was put at the interface by hand. The potentials have no explicit long-range electrostatics. PET-MAD's energies favour large dipoles more than r²SCAN's do, so it probably exaggerates differences between layers. The slab's free faces can set its gap. The melt's height is fixed by an assumed volume for each oxide, which the added thickness mostly repeats.", "note": "This is one small glass. Its step scatters from glass to glass by 0.6 to 1.2 V, depending on the layer, so only the mean of many is a prediction. A state's shares are as the DFT code divides it among the atoms, and another division would give other shares.", "zero_of_the_shifts": "The blank only adds HfO₂ to HfO₂, which should shift nothing, yet its vacuum step lies 0.21 ± 0.05 V from that of the stack with no layer, for an unknown cause. So the zero of these shifts is unsure by about that much, and those from the blank were mostly more negative than the measured ones. This layer's mean shift is negative from the blank and positive from the stack with no layer, so the calculation doesn't show which way it moves a threshold.", "threshold_shift_of_all_cells_V": {"mean": -0.17, "standard_error": 0.089, "cells": 127, "mean_from_the_stack_with_no_layer": 0.041}, "r2SCAN": {"vacuum_step_hafnia_less_silica_eV": -1.3, "slab_gap_eV": 4.342, "highest_filled_state_shares": {"Si": 0.01, "O": 0.95, "Hf": 0.03, "Be": 0.01, "P": 0.0}, "lowest_empty_state_shares": {"Si": 0.0, "O": 0.4, "Hf": 0.6, "Be": 0.0, "P": 0.0}, "threshold_shift_V": 0.697, "largest_force_left_eV_per_angstrom": 0.088, "dopants": {"Be": {"effective_coordination_number": 3.25, "oxygen_bond_angstrom": 1.59, "share_of_its_oxygens_on_Si": 0.14, "share_of_its_oxygens_on_Hf": 0.86}, "P": {"effective_coordination_number": 3.96, "oxygen_bond_angstrom": 1.542, "share_of_its_oxygens_on_Si": 0.0, "share_of_its_oxygens_on_Hf": 1.0}}, "Si_O_Si_bridges": 47, "oxygens_on_one_Si": 2, "O_O_bonds": 0}, "structure_from_the_learned_potentials": {"cell_angstrom": [10.5, 10.5, 28.0], "elements": "Si Si O O O O O Si O O Si O O O Si O O O Si O O Si Si O O O O Si O O O O Si O Si O Si O Si O O O O O Si O Si Si Si O O Si Si O O O O O O Si O O O O O Si O Si Si O Si O O O O Hf O Hf Hf Hf O O O O O O Hf Hf Hf O O O Hf Hf Hf O O O O O Hf O O O O Hf Hf O O Hf O Hf O O O Hf Hf O O O Hf Hf O O Hf O Hf Hf O Hf O Hf O O O O O O O O O O O O Be O O O O P O O P Be O", "tags": "00011101010000001100100100011011000111101101111110000000010110110001011022212212211211211212211211212222111122221212121212111122212211111111222211111111111", "positions_angstrom": [[7.484, 8.54, 6.328], [7.099, 0.85, 6.316], [1.597, 6.34, 5.985], [4.89, 0.297, 13.194], [5.748, 3.806, 12.204], [8.541, 0.06, 11.87], [4.735, 9.194, 8.994], [1.966, 8.826, 11.777], [6.748, 2.186, 5.45], [0.491, 0.718, 11.043], [2.865, 2.581, 6.453], [6.34, 3.605, 7.56], [8.898, 7.745, 6.374], [1.711, 3.65, 6.016], [1.023, 4.974, 6.627], [5.766, 0.5, 7.216], [3.215, 5.004, 12.298], [8.228, 4.583, 12.041], [5.43, 6.338, 6.091], [4.28, 2.982, 5.813], [7.574, 2.269, 10.758], [6.027, 9.98, 8.466], [9.657, 0.68, 8.146], [10.132, 3.002, 11.562], [5.428, 6.012, 7.706], [2.886, 7.628, 7.942], [1.308, 4.886, 8.229], [4.15, 3.726, 11.886], [1.703, 6.227, 10.414], [9.919, 5.189, 6.435], [6.532, 0.142, 9.854], [0.465, 5.336, 12.514], [6.574, 5.019, 8.343], [10.076, 2.051, 8.941], [5.82, 3.424, 6.02], [1.768, 2.816, 10.185], [7.915, 0.662, 10.48], [3.49, 2.403, 12.585], [1.909, 5.923, 12.001], [6.456, 7.503, 5.662], [3.738, 1.037, 10.477], [9.891, 5.134, 10.122], [7.07, 8.876, 7.876], [2.346, 7.416, 12.623], [7.053, 3.779, 11.212], [6.666, 4.683, 9.911], [9.797, 4.573, 11.64], [3.756, 0.827, 12.168], [10.142, 10.38, 12.141], [3.097, 2.569, 8.052], [2.08, 8.963, 5.856], [1.762, 10.338, 6.687], [2.645, 7.499, 6.338], [8.332, 1.097, 7.336], [2.472, 10.2, 8.13], [7.482, 9.965, 5.516], [10.321, 6.966, 8.386], [2.51, 8.707, 10.294], [4.007, 6.961, 5.648], [0.59, 5.848, 9.305], [2.589, 10.168, 12.427], [2.395, 1.121, 5.932], [9.01, 10.42, 9.432], [4.147, 3.592, 10.254], [0.201, 0.15, 7.016], [9.241, 6.435, 7.265], [7.943, 5.784, 7.956], [0.337, 2.169, 10.385], [3.154, 8.936, 8.864], [0.344, 8.902, 11.912], [3.231, 2.403, 9.656], [5.884, 4.93, 5.364], [5.597, 4.213, 20.62], [5.599, 7.714, 20.613], [8.124, 0.72, 20.814], [0.116, 7.699, 18.481], [8.121, 7.718, 20.811], [4.34, 0.713, 22.197], [5.176, 0.67, 18.465], [9.59, 4.216, 22.209], [2.87, 7.71, 20.804], [6.918, 7.667, 17.21], [4.057, 6.223, 18.288], [0.35, 0.726, 20.616], [4.134, 9.465, 18.945], [1.37, 5.94, 18.974], [4.342, 4.212, 22.203], [0.838, 9.618, 14.961], [2.778, 9.503, 17.362], [5.63, 2.466, 22.577], [8.644, 3.722, 17.309], [0.346, 4.214, 20.626], [9.59, 7.717, 22.198], [7.637, 5.724, 17.211], [0.116, 4.321, 18.466], [3.191, 2.459, 22.632], [9.48, 2.41, 19.08], [10.228, 7.958, 14.415], [0.382, 9.468, 22.56], [6.087, 0.04, 16.574], [1.758, 9.464, 21.093], [0.348, 7.712, 20.615], [2.874, 0.717, 20.807], [3.191, 9.462, 22.618], [9.361, 6.017, 18.386], [0.126, 0.624, 18.539], [4.995, 4.377, 18.484], [9.467, 8.196, 16.709], [8.44, 5.972, 22.631], [9.594, 0.718, 22.201], [5.601, 0.724, 20.618], [1.754, 2.464, 21.106], [8.418, 6.37, 15.334], [5.63, 9.465, 22.565], [4.388, 8.471, 16.693], [7.006, 5.966, 21.102], [4.867, 9.603, 14.897], [8.122, 4.217, 20.823], [3.048, 6.146, 15.079], [3.192, 5.966, 22.629], [5.321, 7.785, 18.473], [7.009, 9.468, 21.101], [1.504, 2.409, 18.797], [6.698, 9.591, 18.945], [7.796, 9.536, 17.228], [6.972, 2.295, 18.716], [4.339, 7.711, 22.192], [1.754, 5.961, 21.105], [8.443, 9.467, 22.629], [2.493, 5.752, 16.873], [0.38, 5.968, 22.577], [7.006, 2.468, 21.108], [1.571, 7.762, 17.053], [10.488, 0.293, 13.67], [0.79, 0.033, 16.686], [4.844, 7.97, 13.953], [6.589, 5.928, 19.006], [4.397, 2.465, 18.98], [9.393, 9.513, 18.688], [2.807, 9.69, 15.131], [8.442, 2.466, 22.636], [5.63, 5.965, 22.569], [0.382, 2.463, 22.58], [2.87, 4.213, 20.82], [3.704, 7.037, 14.124], [1.441, 9.522, 18.994], [3.307, 3.938, 17.395], [6.146, 4.5, 16.904], [8.688, 1.115, 17.225], [8.34, 2.393, 18.025], [3.419, 0.927, 17.365], [7.94, 8.926, 15.061], [8.96, 7.788, 15.261], [3.018, 2.457, 18.042], [0.826, 4.673, 16.727]]}, "structure_after_r2SCAN": {"cell_angstrom": [10.5, 10.5, 28.0], "elements": "Si Si O O O O O Si O O Si O O O Si O O O Si O O Si Si O O O O Si O O O O Si O Si O Si O Si O O O O O Si O Si Si Si O O Si Si O O O O O O Si O O O O O Si O Si Si O Si O O O O Hf O Hf Hf Hf O O O O O O Hf Hf Hf O O O Hf Hf Hf O O O O O Hf O O O O Hf Hf O O Hf O Hf O O O Hf Hf O O O Hf Hf O O Hf O Hf Hf O Hf O Hf O O O O O O O O O O O O Be O O O O P O O P Be O", "tags": "00011101010000001100100100011011000111101101111110000000010110110001011022212212211211211212211211212222111122221212121212111122212211111111222211111111111", "positions_angstrom": [[7.484, 8.54, 6.328], [7.099, 0.85, 6.316], [1.597, 6.34, 5.985], [4.83, 0.416, 13.168], [5.728, 3.803, 12.185], [8.493, 0.049, 11.842], [4.735, 9.194, 8.994], [1.933, 8.89, 11.756], [6.748, 2.186, 5.45], [0.452, 0.707, 11.014], [2.865, 2.581, 6.453], [6.34, 3.605, 7.56], [8.898, 7.745, 6.374], [1.711, 3.65, 6.016], [1.023, 4.974, 6.627], [5.766, 0.5, 7.216], [3.209, 5.066, 12.308], [8.217, 4.578, 12.037], [5.43, 6.338, 6.091], [4.28, 2.982, 5.813], [7.572, 2.283, 10.734], [6.027, 9.98, 8.466], [9.657, 0.68, 8.146], [10.134, 3.001, 11.567], [5.428, 6.012, 7.706], [2.886, 7.628, 7.942], [1.308, 4.886, 8.229], [4.128, 3.783, 11.871], [1.687, 6.23, 10.406], [9.919, 5.189, 6.435], [6.519, 0.159, 9.84], [0.444, 5.35, 12.506], [6.574, 5.019, 8.343], [10.076, 2.051, 8.941], [5.82, 3.424, 6.02], [1.754, 2.829, 10.184], [7.901, 0.671, 10.46], [3.421, 2.476, 12.54], [1.88, 5.938, 11.987], [6.456, 7.503, 5.662], [3.76, 1.102, 10.443], [9.887, 5.111, 10.112], [7.07, 8.876, 7.876], [2.296, 7.455, 12.585], [7.043, 3.781, 11.204], [6.658, 4.692, 9.909], [9.784, 4.567, 11.636], [3.713, 0.906, 12.122], [10.091, 10.405, 12.138], [3.097, 2.569, 8.052], [2.08, 8.963, 5.856], [1.762, 10.338, 6.687], [2.645, 7.499, 6.338], [8.332, 1.097, 7.336], [2.472, 10.2, 8.13], [7.482, 9.965, 5.516], [10.321, 6.966, 8.386], [2.47, 8.704, 10.275], [4.007, 6.961, 5.648], [0.578, 5.84, 9.302], [2.587, 10.225, 12.351], [2.395, 1.121, 5.932], [8.995, 10.415, 9.416], [4.106, 3.68, 10.237], [0.201, 0.15, 7.016], [9.241, 6.435, 7.265], [7.943, 5.784, 7.956], [0.331, 2.169, 10.385], [3.154, 8.936, 8.864], [0.325, 8.938, 11.935], [3.223, 2.461, 9.65], [5.884, 4.93, 5.364], [5.045, 4.696, 20.53], [5.048, 8.197, 20.523], [7.573, 1.203, 20.724], [-0.447, 8.224, 18.375], [7.57, 8.201, 20.721], [3.789, 1.196, 22.107], [4.646, 1.149, 18.406], [9.039, 4.699, 22.119], [2.319, 8.193, 20.714], [6.463, 8.161, 17.228], [3.492, 6.681, 18.262], [-0.202, 1.209, 20.526], [3.626, 9.924, 18.867], [0.798, 6.45, 18.872], [3.79, 4.694, 22.113], [0.339, 9.712, 15.082], [2.313, 9.979, 17.272], [5.079, 2.948, 22.487], [8.083, 4.223, 17.238], [-0.206, 4.696, 20.536], [9.039, 8.2, 22.108], [7.061, 6.189, 17.088], [-0.479, 4.851, 18.381], [2.639, 2.942, 22.542], [8.957, 2.899, 18.981], [9.33, 8.468, 14.049], [-0.17, 9.951, 22.47], [5.556, 0.535, 16.574], [1.207, 9.947, 21.003], [-0.203, 8.195, 20.526], [2.323, 1.199, 20.717], [2.64, 9.944, 22.528], [8.813, 6.573, 18.216], [-0.342, 1.124, 18.413], [4.443, 4.845, 18.403], [8.941, 8.862, 16.367], [7.889, 6.454, 22.541], [9.042, 1.2, 22.111], [5.05, 1.206, 20.528], [1.203, 2.946, 21.016], [7.725, 6.899, 15.243], [5.078, 9.947, 22.475], [3.92, 8.843, 16.666], [6.455, 6.449, 21.012], [4.565, 9.772, 14.856], [7.57, 4.7, 20.733], [2.52, 6.496, 15.025], [2.64, 6.449, 22.539], [4.807, 8.228, 18.418], [6.458, 9.951, 21.011], [0.989, 2.845, 18.712], [6.187, 10.089, 18.889], [7.247, 10.058, 17.166], [6.452, 2.769, 18.621], [3.788, 8.194, 22.102], [1.202, 6.444, 21.015], [7.892, 9.95, 22.539], [1.954, 6.179, 16.816], [-0.171, 6.451, 22.487], [6.455, 2.95, 21.018], [0.961, 8.251, 16.869], [10.392, 0.426, 13.628], [0.334, 0.466, 16.602], [4.481, 8.124, 13.98], [6.044, 6.372, 18.915], [3.855, 2.941, 18.912], [8.888, 9.979, 18.558], [2.339, 9.919, 15.084], [7.891, 2.949, 22.546], [5.078, 6.448, 22.479], [-0.169, 2.946, 22.49], [2.319, 4.695, 20.73], [3.251, 7.287, 14.014], [0.925, 9.983, 18.892], [2.76, 4.389, 17.317], [5.564, 4.981, 16.802], [8.177, 1.619, 17.117], [7.817, 2.876, 17.932], [2.888, 1.388, 17.299], [7.046, 9.377, 14.972], [8.193, 8.331, 15.039], [2.488, 2.909, 17.963], [0.273, 5.111, 16.662]]}, "run_times": ["melt and quench of 2 cells with the learned potential PET-MAD, 64 runs (155 atoms): 3,953 to 5,178 s each on 4 vCPUs (AMD EPYC).", "r²SCAN relaxation, 128 runs (155 atoms): 99 to 904 s each on 16 vCPUs (AMD EPYC, Intel Xeon).", "HSE06 single point, 3 runs (155 atoms): 358 to 512 s each on 16 vCPUs (AMD EPYC)."]}